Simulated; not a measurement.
{"formula": "Rh3PdPt12", "space_group": "P4/mmm", "property": "plasma frequency and Fermi velocity", "method": {"name": "r²SCAN", "program": "The DFT code and BoltzTraP2 26.3.1", "known_error": "In our tests on 28 metals, its plasma frequencies missed the measured ones by 13% in the median and were mostly too high, most of all in the magnets Fe and FeSn, at 1.7 and 2.6 times the measured."}, "notes": ["These are the figures of the magnetic order that is given, and can change much with that order.", "The remaining notes are on the crystal's structure and ground state.", "r²SCAN can give a metal moments that are too large, or that the real one lacks, and can choose the wrong order."], "caution": "Some of these results are doubtful; see the notes after them.", "structure": {"cell": {"a": 3.915, "c": 15.68}, "sites": [["Rh", "1a", 0, 0, 0], ["Rh", "2g", 0, 0, 0.2488], ["Pd", "1b", 0, 0, 0.5], ["Pt", "1c", 0.5, 0.5, 0], ["Pt", "1d", 0.5, 0.5, 0.5], ["Pt", "2h", 0.5, 0.5, 0.249], ["Pt", "4i", 0, 0.5, 0.1245], ["Pt", "4i", 0, 0.5, 0.3729]], "relaxed_in": "r²SCAN", "starting_structure": "a calculated one from the Alexandria database"}, "values": {"plasma_frequency_eV": null, "rms_fermi_velocity_1e5_m_per_s": null, "resistivity_times_mean_free_path_1e-16_ohm_m2": null, "spin_polarisation_of_current_percent": null}, "ground_state": {"method": "r²SCAN", "program": "dft", "energy_above_hull_meV_per_atom": 6, "magnetic_order": "ferromagnetic"}, "notes_on_the_results": {"notes": ["The sums over the Fermi surface are at 300 K, without spin–orbit coupling. The plasma frequency is Drude's, unscreened. All electrons are taken to have one mean free path λ, which isn't calculated. Correlations that make electrons heavier are left out. The figures below failed a check, so they are only a guide, and aren't given as values.", "The plasma frequency is 6.62 eV in the ab plane and 5.69 along c, with a root mean square of 6.32. The root-mean-square velocity is 4.26 × 10⁵ m/s.", "The resistivity times λ is 5.68 × 10⁻¹⁶ Ω m² in the ab plane and 7.98 along c, with a harmonic mean of 6.28.", "The mean plasma frequency is 4.63 eV for the majority spin and 4.30 eV for the minority spin, which add in squares. In these sums the two spins have 0.59 and 0.68 states per eV and atom, with root-mean-square velocities of 4.59 and 3.96 × 10⁵ m/s. With one relaxation time, the current's spin polarisation is 7%, in favour of the majority spin.", "These figures fail our check of the slopes at some points, where the interpolated ones are about 6% too shallow.", "The remaining notes are on the crystal's structure and ground state.", "The ground state leaves out spin–orbit coupling, which is strong on Rh, and can change or remove the moments, and with them the order and any gap."]}, "run_times": {"this_property": ["r²SCAN single point with band energies, 75 runs (16 atoms, 864 k-points, spin-polarised): from 49 s (bands at 160 k-points) to 5.0 min (bands at 270 k-points) on 16 vCPUs, summing to 2.2 h.", "BoltzTraP2, band interpolation and Boltzmann transport, 5 runs (16 atoms): from 11 s (42 bands, 44 irreducible k-points) to 37 s (43 bands, 1,377 irreducible k-points) on 4 vCPUs (AMD EPYC), summing to 1.7 min.", "BoltzTraP2, band interpolation and Boltzmann transport, 2 runs (16 atoms, 44 bands): 2.4 min (3,750 irreducible k-points) and 11 min (10,008 irreducible k-points) on 32 vCPUs (AMD EPYC).", "Together these used 42 vCPU-hours."]}}